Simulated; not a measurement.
{"formula": "Li2SrTa2O7", "space_group": "Cmcm", "property": "refractive index and optical absorption", "method": {"name": "r²SCAN by independent particles, moved to HSE06's gap, without excitons, local fields, phonons or spin–orbit coupling", "program": "dft", "known_error": "In our tests on 54 crystals with direct gaps over 1.2 eV, it missed the refractive index measured below the gap by 3% on average, while Abbe numbers were about a quarter too high, and absorption near the edge was often only half the measured."}, "notes": ["The onsets share the error of HSE06's gap. In our tests on 25 oxides of early transition metals to which it gave 2 to 4 eV, HSE06 missed the measured gap, mostly an edge of absorption, by 0.4 eV on average, and was usually too wide.", "Coordinates of k are in the reciprocal axes of the conventional cell.", "The remaining notes are on the crystal's structure and ground state.", "The gap in r²SCAN is typically 20 to 30% too narrow, by our tests."], "structure": {"cell": {"a": 18.1, "b": 5.586, "c": 5.576}, "sites": [["Li", "8e", 0.24, 0, 0], ["Sr", "4c", 0, 0.2449, 0.25], ["Ta", "8g", 0.1155, 0.7463, 0.25], ["O", "4c", 0, 0.7911, 0.25], ["O", "8e", 0.115, 0, 0], ["O", "8e", 0.4044, 0, 0], ["O", "8g", 0.2182, 0.7202, 0.25]], "relaxed_in": "r²SCAN", "starting_structure": "a calculated one from the Materials Project"}, "values": {"refractive_index_at_long_wavelengths": 2.0, "electronic_permittivity": 4.02, "refractive_index_at_589_nm": 2.05, "refractive_index_at_589_nm_by_polarisation": {"along a": 2.07, "along b": 2.04, "along c": 2.04}, "birefringence_at_long_wavelengths": 0.034, "birefringence_at_589_nm": 0.03, "abbe_number": 31, "onset_of_direct_absorption_at_1_per_μm_eV": 4.79, "onset_above_band_gap_eV": 0.93, "onset_of_direct_absorption_at_10_per_μm_eV": 5.06, "direct_absorption_at_589_nm_per_μm": 0, "efficiency_of_an_ideal_solar_cell_0.5_μm_thick_by_direct_absorption_percent": 0.0}, "measured": ["The measured optical gap is about 3.9 eV, at an unstated temperature, by diffuse reflectance, on a powder, taken here to be of the form with space group Cmcm (Shimizu et al., 2004).", "A measured optical gap includes the effect of vibrations, which usually narrow it, by as much as 1 eV in the widest gaps. The exciton's binding lowers it too, and only some calculations include that. It can lie above a calculated one where the gap is indirect or forbidden, or where it is read from a Tauc plot, which depends on the kind of transition that is assumed."], "ground_state": {"method": "r²SCAN", "program": "dft", "energy_above_hull_meV_per_atom": 0, "magnetic_order": "none"}, "notes_on_the_results": {"notes": ["Every transition is moved up by 0.99 eV, which makes the least direct gap 3.86 eV, as in HSE06. That is also its band gap.", "The transition across r²SCAN's least direct gap, at the zone-boundary point k = (1, 0, 0), is forbidden or nearly so: its Kane energy 2|p|²/m is under 0.01 eV. The first transition at that point whose mean Kane energy is 1 eV or more lies 1.12 eV higher.", "Direct absorption that is under 1 per μm, but can still matter in a thick piece, begins at the least direct gap of 3.86 eV.", "Some polarisation reaches 1 per μm at 4.38 eV, and at 5.53 eV all of them do, a spread of 1.15 eV. By axis, it is first reached at 5.53 eV along a, 4.38 eV along b and 4.40 eV along c. In between, the strongest absorption falls back to 1.0 per μm, at 4.64 eV.", "Up to 11 eV, the mean ε₂, smoothed, has peaks of 6.1 at 7.2 eV and 4.6 at 10.1 eV."]}, "run_times": {"this_property": ["HSE06 single point with band energies (24 atoms, 36 k-points, bands at 4 k-points): 34 s on 16 vCPUs (AMD EPYC).", "r²SCAN single point with independent-particle optics, 2 runs (24 atoms, 75 k-points): 27 s (1 k-point for the optics, 66 empty bands) and 8.6 min (95 empty bands) on 4 vCPUs (AMD EPYC).", "Together these used 45 vCPU-minutes."]}}